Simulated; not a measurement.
{"formula": "BaMgGe2", "space_group": "Pnma", "property": "plasma frequency and Fermi velocity", "method": {"name": "r²SCAN", "program": "The DFT code and BoltzTraP2 26.3.1", "known_error": "In our tests on 28 metals, its plasma frequencies missed the measured ones by 13% in the median and were mostly too high, most of all in the magnets Fe and FeSn, at 1.7 and 2.6 times the measured."}, "notes": ["BoltzTraP2 interpolated the bands from 1584 irreducible k-points. The sums over the Fermi surface are at 300 K, without spin–orbit coupling. The plasma frequency is Drude's, unscreened. All electrons are taken to have one mean free path λ, which isn't calculated. Correlations that make electrons heavier are left out."], "structure": {"cell": {"a": 8.381, "b": 4.243, "c": 11.646}, "sites": [["Ba", "4c", 0.1179, 0.25, 0.1271], ["Mg", "4c", 0.0166, 0.25, 0.6231], ["Ge", "4c", 0.1908, 0.25, 0.8261], ["Ge", "4c", 0.1963, 0.25, 0.4266]], "relaxed_in": "r²SCAN", "starting_structure": "a calculated one from the Alexandria database"}, "values": {"plasma_frequency_eV": 1.94, "rms_fermi_velocity_1e5_m_per_s": 4.84, "resistivity_times_mean_free_path_1e-16_ohm_m2": 69.1, "lowest_plasma_frequency_eV": 1.36, "highest_plasma_frequency_eV": 2.72, "resistivity_times_mean_free_path_along_best_axis_1e-16_ohm_m2": 39.5, "resistivity_times_mean_free_path_along_worst_axis_1e-16_ohm_m2": 119}, "ground_state": {"method": "r²SCAN", "program": "dft", "energy_above_hull_meV_per_atom": 49, "magnetic_order": "none"}, "notes_on_the_results": {"notes": ["The plasma frequency is 2.72 eV along b, 1.42 along a and 1.36 along c, with a root mean square of 1.94. On their own k-mesh, these sums have 0.16 states per eV and atom at the Fermi level.", "The resistivity times λ is 39.5 × 10⁻¹⁶ Ω m² along b, 103 along a and 119 along c, with a harmonic mean of 69.1."]}, "run_times": {"this_property": ["r²SCAN single point with band energies, 9 runs (16 atoms, 120 k-points): from 15 s (bands at 46 k-points) to 2.1 min (bands at 1,584 k-points) on 16 vCPUs (AMD EPYC), summing to 6.6 min.", "BoltzTraP2, band interpolation and Boltzmann transport, 5 runs (16 atoms, 7 bands): from 2 s (46 irreducible k-points) to 14 s (1,584 irreducible k-points) on 4 vCPUs, summing to 24 s.", "Together these used 1.8 vCPU-hours."]}}